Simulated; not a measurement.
{"formula": "Ca2Pd4Ge3Sb", "space_group": "P-4m2", "property": "electric field gradients and quadrupole couplings", "method": {"name": "r²SCAN", "program": "our DFT code", "known_error": "In our tests on 74 crystals, 83 quadrupole couplings of various elements lay typically 10% from the measured ones, and within 25% four times in five, though small ones can be far off."}, "notes": ["The gradients are for atoms at rest. Vzz is the tensor's principal value of largest size. A coupling is the size of eQVzz/h, for the isotope's tabulated quadrupole moment Q (Stone, IAEA, INDC(NDS)-0833, 2021). A site's number counts its element's sites in the structure's order.", "Spin–orbit coupling is left out, which can move the gradients at and beside Sb. In our tests it moved some heavy elements' by next to nothing, and Bi's in Bi₂Se₃ by over half."], "caution": "Some of these results are doubtful; see the notes after them.", "values": {"sites": {"Ca": {"Vzz_1e21_V_per_m2": 0.62, "asymmetry": 0.35, "isotope": "43Ca", "quadrupole_coupling_size_MHz": 0.614, "highest_NQR_line_MHz": 0.13}, "Pd1": {"Vzz_1e21_V_per_m2": 4.54, "asymmetry": 0.0, "isotope": "105Pd", "quadrupole_coupling_size_MHz": 72.5, "highest_NQR_line_MHz": 21.7}, "Pd2": {"Vzz_1e21_V_per_m2": 4.99, "asymmetry": 0.0, "isotope": "105Pd", "quadrupole_coupling_size_MHz": 79.6, "highest_NQR_line_MHz": 23.9}, "Pd3": {"Vzz_1e21_V_per_m2": 2.92, "asymmetry": 0.98, "isotope": "105Pd", "quadrupole_coupling_size_MHz": 46.7, "highest_NQR_line_MHz": 12.4}, "Ge1": {"Vzz_1e21_V_per_m2": -11.4, "asymmetry": 0.0, "isotope": "73Ge", "quadrupole_coupling_size_MHz": 54.0, "highest_NQR_line_MHz": 9.0}, "Ge2": {"Vzz_1e21_V_per_m2": -2.28, "asymmetry": 0.14, "isotope": "73Ge", "quadrupole_coupling_size_MHz": 10.8, "highest_NQR_line_MHz": 1.8}, "Sb": {"Vzz_1e21_V_per_m2": -17.0, "asymmetry": 0.0, "Vzz_axis": "along c", "isotope": "121Sb", "quadrupole_coupling_size_MHz": 223, "highest_NQR_line_MHz": 66.8}}}, "structure": {"cell": {"a": 4.37, "c": 10.364}, "sites": [["Ca", "2g", 0, 0.5, 0.2409], ["Pd", "1a", 0, 0, 0], ["Pd", "1b", 0.5, 0.5, 0], ["Pd", "2g", 0, 0.5, 0.645], ["Ge", "1c", 0.5, 0.5, 0.5], ["Ge", "2g", 0, 0.5, 0.8811], ["Sb", "1d", 0, 0, 0.5]], "relaxed_in": "r²SCAN", "starting_structure": "a calculated one from the Alexandria database"}, "ground_state": {"method": "r²SCAN", "program": "our DFT code", "energy_above_hull_meV_per_atom": 59, "magnetic_order": "none"}, "notes_on_the_results": {"notes": ["By Löwdin's projections, Sb's p orbital along the axis of Vzz holds 1.31 electrons, and the two across it 1.06 each on average. These counts move charge from anions to cations, so they compare only between sites with like neighbours, and to about 0.03 electron. In our tests such counts followed large changes of a gradient, but not always those of about 10%.", "The gradient at Pd1, Pd2 and Pd3 is what is left of large parts that cancel. In our repeats of gradients over 0.3 × 10²¹ V/m² that passed our other checks, our DFT code's and VASP's sizes differed by over a quarter at 3 of 36 sites of Pd and 12 of 55 of Pt.", "At Ca, Pd1, Pd2, Pd3, Ge1 and Ge2, a coarser mesh of k-points may change the gradient by up to a quarter, or by 0.04 × 10²¹ V/m² where it is small.", "Where the asymmetry is near 1, Vzz's sign and axis say little."]}, "run_times": {"this_property": ["Our DFT code, r²SCAN single point with electric field gradients, 2 runs (10 atoms): 18 s (968 k-points) and 27 s (1,960 k-points) on 16 vCPUs (AMD EPYC).", "Our DFT code, r²SCAN single point (10 atoms, 432 k-points): 52 s on 4 vCPUs (AMD EPYC).", "Together these used 15 vCPU-minutes."]}}